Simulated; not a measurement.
{"material": "amorphous SiO₂/largely crystalline HfO₂ with an oxide layer of 50% Gd and 50% Sm, at 3.6×10¹⁴ cations/cm²", "family": "thinner and thicker dipole layers between amorphous silica and largely crystalline hafnia", "design": {"dopant": "Sm", "codopant": "Gd", "share": 50, "cations": 4}, "added_cations_1e14_per_cm2": {"Gd": 1.81, "Sm": 1.81}, "method": "Learned potentials made this structure. NEP89 quenched the two films, and PET-MAD relaxed them, and then, with every mass set to 25 u, melted the middle of the stack at 5000 K, held it at 3200 K for 4.5 ps, cooled it to 1400 K in 9 ps and then to 100 K, and relaxed it. r²SCAN in VASP at 420 eV (PAW, Γ point, dipole correction) then relaxed it for up to 12 steps, towards 0.12 eV/Å. Atoms tagged 0 stayed where the potentials put them, and those tagged 2 moved as one body. A threshold shift is the vacuum step of a blank, which is the same stack with a layer of HfO₂, less this stack's. The learned potential is poor for open 4f shells, so it melted Y in place of Gd, and only the DFT relaxation tells the two apart. There Gd is trivalent, with its 4f electrons held in the core, so their levels are left out of the gap. The learned potential is poor for open 4f shells, so it melted Y in place of Sm, and only the DFT relaxation tells the two apart. There Sm is trivalent, with its 4f electrons held in the core, so their levels are left out of the gap. Our DFT code has no PAW file of Eu, Gd or Yb with 4f in the core, so VASP calculated these cells. The undoped ones are our DFT code's. The blank's layer has as many cations as this one. What HSE06 adds to the blank is taken from a blank with eight. No cell was tested for whether bonds still join the silica to the hafnia.", "check_against_measurements": "At this dose the method failed its check. With La, Al and Y, mean shifts from the blank were 0.165 V off, where predicting no shift gives 0.166, though the three came out in the measured order. From the stack with no layer, which wasn't the check's zero, they were 0.05 V off. The measured values were interpolated or scaled from other doses, and the other elements and quantities are unchecked at this one. Measured with Gd alone, in other stacks: about −0.35 V from a cap of unknown dose, though +0.11 V without the gate's silicon overlayer (Caraveo-Frescas et al., Applied Physics Letters, 2012). No measured shift was compared for Sm.", "limits": "There is no silicon channel, gate metal or fixed charge, and the layer was put at the interface by hand. The potentials have no explicit long-range electrostatics. PET-MAD's energies favour large dipoles more than r²SCAN's do, so it probably exaggerates differences between layers. The slab's free faces can set its gap. The melt's height is fixed by an assumed volume for each oxide, which the added thickness mostly repeats.", "note": "This is one small glass. Its step scatters from glass to glass by 0.6 to 1.2 V, depending on the layer, so only the mean of many is a prediction. A state's shares are of its weight inside VASP's PAW spheres, and another division would give other shares.", "caution": "Some of these results are doubtful; see the notes after them.", "zero_of_the_shifts": "The blank only adds HfO₂ to HfO₂, which should shift nothing, yet its vacuum step lies 0.21 ± 0.05 V from that of the stack with no layer, for an unknown cause. So the zero of these shifts is unsure by about that much, and those from the blank were mostly more negative than the measured ones.", "threshold_shift_of_all_cells_V": {"mean": -0.301, "standard_error": 0.076, "cells": 128, "mean_from_the_stack_with_no_layer": -0.088}, "r2SCAN": {"vacuum_step_hafnia_less_silica_eV": -0.859, "slab_gap_eV": 4.384, "highest_filled_state_shares": {"Si": 0.0, "O": 0.86, "Hf": 0.07, "Gd": 0.05, "Sm": 0.02}, "lowest_empty_state_shares": {"Si": 0.0, "O": 0.15, "Hf": 0.85, "Gd": 0.0, "Sm": 0.0}, "threshold_shift_V": -0.373, "largest_force_left_eV_per_angstrom": 0.289, "dopants": {"Gd": {"effective_coordination_number": 5.16, "oxygen_bond_angstrom": 2.269, "share_of_its_oxygens_on_Si": 0.45, "share_of_its_oxygens_on_Hf": 0.55}, "Sm": {"effective_coordination_number": 5.87, "oxygen_bond_angstrom": 2.353, "share_of_its_oxygens_on_Si": 0.17, "share_of_its_oxygens_on_Hf": 0.83}}, "Si_O_Si_bridges": 45, "oxygens_on_one_Si": 6, "O_O_bonds": 0}, "structure_from_the_learned_potentials": {"cell_angstrom": [10.5, 10.5, 28.0], "elements": "Si Si O O Si O Si O Si Si O O O O O O Si O O Si O O Si O O O O O Si O O O O Si O O Si Si O O Si O Si Si O O Si Si O O O O O O Si O O O O O O O Si O O Si O Si Si O O Si O O O Hf Hf O Hf Hf O Hf Hf O O O O O O Hf O O O O O O O O O Hf Hf O O O Hf Hf O O O Hf O O O O Hf O Hf O O Hf Hf O Hf Hf Hf Hf O O O O O Hf O Hf O O O O O Hf O O O Hf O Gd Sm O O O O Sm Gd O", "tags": "1010111100011110001000011011000000011001111000111010100111000110000100011122122211121221221112212221211211121222212111221211212111222211212111221111111111", "positions_angstrom": [[1.278, 2.794, 12.252], [3.743, 7.962, 6.26], [0.57, 9.651, 12.675], [6.683, 7.696, 8.155], [8.862, 6.441, 12.156], [1.121, 7.725, 9.63], [7.063, 0.002, 14.079], [2.72, 5.626, 9.333], [7.82, 4.75, 7.313], [2.595, 2.684, 7.59], [5.491, 1.182, 6.427], [3.245, 9.748, 12.003], [4.706, 5.747, 12.762], [7.443, 1.327, 14.891], [5.588, 9.956, 10.655], [7.615, 5.301, 8.832], [2.109, 6.927, 8.57], [10.08, 1.79, 8.426], [5.95, 6.822, 10.504], [6.416, 6.373, 9.04], [4.412, 10.348, 8.389], [3.906, 3.559, 7.909], [4.159, 0.345, 6.852], [6.774, 9.252, 15.11], [5.21, 8.195, 12.665], [9.396, 4.462, 7.15], [4.823, 2.915, 12.834], [4.197, 1.564, 10.567], [6.806, 7.455, 6.544], [1.114, 6.364, 7.438], [6.284, 1.548, 8.923], [2.072, 2.208, 9.026], [2.573, 7.153, 5.408], [4.028, 4.717, 9.03], [5.128, 5.672, 8.377], [0.276, 2.603, 10.955], [9.982, 7.944, 9.713], [6.64, 1.864, 7.358], [7.368, 5.939, 6.288], [2.63, 3.581, 11.739], [1.778, 10.456, 11.871], [0.852, 3.454, 13.632], [9.504, 9.318, 12.265], [9.496, 8.738, 6.616], [3.752, 9.564, 5.96], [1.523, 3.654, 6.916], [4.901, 9.704, 12.102], [0.692, 1.677, 9.661], [4.694, 4.09, 10.351], [0.493, 5.216, 5.22], [9.481, 7.804, 12.91], [6.892, 3.44, 7.081], [1.883, 1.341, 12.66], [9.544, 8.254, 8.177], [1.056, 6.641, 5.846], [9.284, 6.708, 10.568], [9.464, 9.214, 10.646], [1.184, 0.253, 10.36], [3.296, 7.754, 7.825], [2.926, 1.389, 6.699], [8.011, 1.134, 6.96], [8.338, 10.151, 13.007], [4.171, 2.972, 11.399], [10.473, 7.84, 5.663], [5.292, 7.533, 5.928], [9.605, 1.288, 6.932], [10.063, 10.273, 6.55], [5.135, 0.627, 9.621], [0.107, 3.94, 6.212], [7.954, 8.522, 6.073], [10.096, 2.412, 5.824], [5.754, 6.711, 12.104], [3.246, 0.551, 17.016], [8.476, 0.214, 17.389], [2.075, 4.051, 20.963], [8.795, 0.55, 22.344], [7.481, 2.208, 16.731], [4.794, 7.556, 20.769], [3.548, 0.552, 22.354], [6.209, 2.301, 21.244], [3.562, 2.484, 18.637], [2.032, 9.357, 17.311], [10.008, 4.653, 14.734], [10.046, 4.054, 20.758], [0.837, 2.305, 19.083], [10.045, 0.553, 20.762], [4.844, 2.305, 22.72], [5.981, 9.295, 19.034], [4.794, 0.556, 20.766], [0.962, 5.802, 21.244], [8.626, 3.71, 15.825], [8.862, 5.573, 18.357], [8.861, 2.514, 18.298], [10.043, 7.553, 20.759], [2.074, 7.554, 20.964], [5.697, 7.633, 16.911], [10.092, 2.304, 22.718], [7.652, 9.303, 22.768], [7.652, 5.798, 22.773], [6.981, 9.367, 17.2], [6.209, 9.302, 21.246], [9.123, 6.354, 15.363], [3.594, 5.411, 18.37], [2.402, 2.302, 22.78], [9.976, 7.402, 18.617], [9.979, 0.719, 18.584], [0.49, 7.894, 16.979], [2.403, 9.303, 22.779], [0.484, 9.342, 19.059], [3.547, 7.552, 22.356], [7.324, 0.552, 20.953], [4.794, 4.059, 20.768], [2.074, 0.552, 20.966], [3.923, 5.919, 15.356], [0.961, 2.302, 21.248], [6.02, 2.238, 19.193], [5.052, 4.003, 18.653], [3.07, 7.511, 17.191], [10.093, 9.298, 22.719], [8.798, 7.548, 22.345], [10.125, 4.089, 18.632], [7.651, 2.3, 22.767], [4.631, 0.621, 18.608], [4.548, 7.443, 18.62], [0.96, 9.301, 21.247], [2.446, 5.518, 16.69], [7.324, 4.052, 20.954], [3.457, 9.311, 18.823], [6.258, 3.867, 17.027], [5.949, 0.689, 17.099], [7.321, 7.55, 20.96], [3.547, 4.052, 22.355], [10.093, 5.799, 22.715], [8.797, 4.049, 22.343], [0.778, 5.841, 19.116], [0.757, 0.646, 17.061], [4.844, 5.803, 22.73], [0.808, 4.05, 16.997], [2.401, 5.803, 22.775], [2.139, 2.257, 17.27], [8.273, 7.947, 17.741], [5.987, 5.85, 19.101], [4.846, 9.304, 22.725], [6.207, 5.8, 21.252], [5.659, 0.125, 13.203], [3.575, 4.291, 13.918], [4.306, 7.972, 15.138], [1.25, 5.853, 14.955], [7.299, 6.499, 12.562], [9.518, 5.168, 12.831], [3.07, 3.579, 16.044], [7.474, 5.876, 16.788], [0.361, 7.798, 14.852], [2.306, 8.921, 15.255]]}, "structure_after_r2SCAN": {"cell_angstrom": [10.5, 10.5, 28.0], "elements": "Si Si O O Si O Si O Si Si O O O O O O Si O O Si O O Si O O O O O Si O O O O Si O O Si Si O O Si O Si Si O O Si Si O O O O O O Si O O O O O O O Si O O Si O Si Si O O Si O O O Hf Hf O Hf Hf O Hf Hf O O O O O O Hf O O O O O O O O O Hf Hf O O O Hf Hf O O O Hf O O O O Hf O Hf O O Hf Hf O Hf Hf Hf Hf O O O O O Hf O Hf O O O O O Hf O O O Hf O Gd Sm O O O O Sm Gd O", "tags": "1010111100011110001000011011000000011001111000111010100111000110000100011122122211121221221112212221211211121222212111221211212111222211212111221111111111", "positions_angstrom": [[1.358, 2.654, 12.238], [3.743, 7.962, 6.26], [0.77, 9.486, 12.525], [6.683, 7.696, 8.155], [9.011, 6.441, 12.152], [1.158, 7.749, 9.618], [7.352, 0.214, 13.896], [2.722, 5.627, 9.334], [7.82, 4.75, 7.313], [2.595, 2.684, 7.59], [5.491, 1.182, 6.427], [3.478, 9.677, 11.941], [4.748, 6.061, 12.898], [7.68, 1.535, 14.736], [5.748, 9.971, 10.559], [7.615, 5.301, 8.832], [2.109, 6.927, 8.57], [10.08, 1.79, 8.426], [6.0, 6.812, 10.507], [6.416, 6.373, 9.04], [4.412, 10.348, 8.389], [3.906, 3.559, 7.909], [4.159, 0.345, 6.852], [7.255, 9.363, 14.809], [5.66, 8.313, 12.581], [9.396, 4.462, 7.15], [4.899, 3.02, 12.795], [4.241, 1.544, 10.584], [6.806, 7.455, 6.544], [1.114, 6.364, 7.438], [6.284, 1.548, 8.923], [2.072, 2.208, 9.026], [2.573, 7.153, 5.408], [4.028, 4.717, 9.03], [5.128, 5.672, 8.377], [0.298, 2.437, 10.994], [10.023, 7.963, 9.69], [6.64, 1.864, 7.358], [7.368, 5.939, 6.288], [2.636, 3.513, 11.681], [1.984, 10.354, 11.778], [0.928, 3.243, 13.645], [9.635, 9.393, 12.164], [9.496, 8.738, 6.616], [3.752, 9.564, 5.96], [1.523, 3.654, 6.916], [5.152, 9.768, 12.044], [0.722, 1.6, 9.65], [4.699, 4.104, 10.35], [0.493, 5.216, 5.22], [9.39, 7.923, 12.847], [6.892, 3.44, 7.081], [2.042, 1.22, 12.602], [9.544, 8.254, 8.177], [1.056, 6.641, 5.846], [9.337, 6.737, 10.547], [9.554, 9.278, 10.554], [1.349, 0.178, 10.278], [3.296, 7.754, 7.825], [2.926, 1.389, 6.699], [8.011, 1.134, 6.96], [8.615, 10.456, 12.796], [4.195, 2.972, 11.391], [10.473, 7.84, 5.663], [5.292, 7.533, 5.928], [9.605, 1.288, 6.932], [10.063, 10.273, 6.55], [5.159, 0.626, 9.605], [0.107, 3.94, 6.212], [7.954, 8.522, 6.073], [10.096, 2.412, 5.824], [5.938, 6.745, 12.102], [3.539, 0.554, 16.693], [8.763, 0.253, 17.094], [2.518, 4.031, 20.529], [9.238, 0.53, 21.911], [7.644, 2.196, 16.674], [5.237, 7.535, 20.336], [3.991, 0.532, 21.921], [6.652, 2.281, 20.81], [3.869, 2.381, 18.422], [2.364, 9.352, 16.99], [10.349, 4.58, 14.77], [10.489, 4.034, 20.325], [1.167, 2.316, 18.678], [10.488, 0.532, 20.329], [5.287, 2.285, 22.287], [6.364, 9.266, 18.678], [5.237, 0.535, 20.333], [1.405, 5.782, 20.811], [8.932, 3.772, 15.952], [9.165, 5.635, 18.26], [9.137, 2.426, 18.182], [10.486, 7.533, 20.326], [2.518, 7.534, 20.531], [6.073, 7.669, 16.57], [10.536, 2.284, 22.285], [8.095, 9.283, 22.335], [8.095, 5.778, 22.34], [7.352, 9.353, 16.844], [6.652, 9.282, 20.813], [9.55, 6.321, 15.296], [3.896, 5.533, 18.225], [2.845, 2.282, 22.346], [10.338, 7.357, 18.252], [10.306, 0.69, 18.217], [1.007, 7.623, 16.669], [2.846, 9.282, 22.345], [0.869, 9.31, 18.625], [3.99, 7.532, 21.923], [7.767, 0.532, 20.519], [5.237, 4.039, 20.335], [2.517, 0.532, 20.533], [4.221, 5.85, 15.436], [1.404, 2.281, 20.814], [6.432, 2.255, 18.702], [5.207, 3.981, 18.231], [3.438, 7.59, 16.946], [10.536, 9.278, 22.285], [9.241, 7.528, 21.912], [10.306, 4.046, 18.222], [8.094, 2.279, 22.334], [4.952, 0.573, 18.254], [4.948, 7.465, 18.28], [1.404, 9.281, 20.814], [2.586, 5.687, 16.696], [7.768, 4.032, 20.52], [3.815, 9.343, 18.508], [6.391, 3.834, 16.636], [6.217, 0.596, 16.741], [7.764, 7.53, 20.527], [3.99, 4.032, 21.922], [10.536, 5.779, 22.282], [9.24, 4.029, 21.91], [1.215, 5.763, 18.628], [1.05, 0.631, 16.688], [5.287, 5.782, 22.297], [0.984, 4.09, 16.598], [2.844, 5.782, 22.342], [2.44, 2.202, 17.024], [8.714, 8.022, 17.39], [6.355, 5.803, 18.664], [5.289, 9.284, 22.291], [6.65, 5.779, 20.818], [5.895, 0.269, 13.075], [3.631, 4.378, 13.974], [4.581, 7.856, 14.792], [1.696, 5.75, 14.661], [7.431, 6.253, 12.516], [9.901, 5.322, 12.834], [3.363, 3.67, 16.105], [7.692, 5.83, 16.592], [0.681, 7.688, 14.498], [2.558, 8.897, 14.959]]}, "notes_on_the_results": {"known_limit": "Where our DFT code holds a lanthanide's 4f shell in the core, it uses pslibrary's PAW files with an added f projector. That projector was set by agreement with VASP, so a repeat in VASP isn't wholly independent. "}, "run_times": ["melt and quench of 2 cells with the learned potential PET-MAD, 64 runs (154 atoms): 2,703 to 4,880 s each on 4 vCPUs (AMD EPYC).", "r²SCAN relaxation in VASP, 128 runs (154 atoms): 825 to 3,685 s each on 16 vCPUs (AMD EPYC, Intel Xeon).", "HSE06 single point in VASP, 4 runs (154 atoms): 1,452 to 1,565 s each on 16 vCPUs (AMD EPYC)."]}